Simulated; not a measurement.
{"step": "As–H → bare As + H in a nearby bond, in a cell of charge +1", "site": "a dangling bond on As, backed by two Ga", "place": "0.7 Å into the GaAs from interface 1, the upper As-terminated (001) face of GaAs under Al₂O₃", "stack": "Al₂O₃ on As-terminated GaAs(001)", "series": ["H that leaves one passivated site, to end in a nearby bond (at H106, a dangling bond on As, backed by two Ga) in a stack of Al₂O₃ on As-terminated GaAs(001), by the charge", "the step X–H → bare X + H in a nearby bond, in a cell of charge +1 (X is the site's own atom), at the dangling bonds in a stack of Al₂O₃ on As-terminated GaAs(001)"], "model": "The clean cell has 242 atoms and is 11.3 × 11.3 Å in the plane. It repeats 19 Å of GaAs and 12 Å of amorphous Al₂O₃, with no vacuum. The cell is a periodic stack of 19 Å of GaAs(001), at its own r²SCAN lattice in the plane, and 12 Å of amorphous Al₂O₃, of about 3.1 g/cm³. The channel's two faces have 12 As–Al and 4 As–H bonds, and 4 As–As between their own atoms. The film has just enough oxygen to close every shell. The learned potentials NEP89 and PET-MAD melted the film and cooled it over about 110 ps, with restraints that kept the faces' chosen bonds, the layers and a small dipole, and kept it from crystallising. It was chosen from several such quenches for a clean gap and a weak field in the channel, in r²SCAN. r²SCAN made and undid 24 defects in it, to let it settle, and relaxed its atoms and its period. A real interface has many local structures, and this is only one model. Its faces' As was allowed to bond to the film's metal but not to O, which sets a large dipole. Eight As atoms there are threefold. In HSE06 the film's bands, and probably its defects' levels with them, lie 1.0 eV lower against the channel than on a cation-terminated (001) face, and the barrier for electrons is 0.4 eV in place of 1.4. Measured barriers are nearer the latter.", "method": "Plane-wave PAW DFT in our DFT code, with waves that fade out about a cutoff of 510 eV and end at 561, the one k-point (¼, ¼, ¼) and 0.01 eV of Gaussian smearing. A model of springs sketched routes for this step, with its possible partners and the sides from which they meet. A learned potential followed those, and proposed 4 routes. The meta-GGA r²SCAN took a single point at each one's top, and relaxed the ends of the lowest 3, with all atoms free in a fixed lattice. It ran a climbing-image nudged elastic band of five inner images on 2 of them, and the one with about the lowest top is given, with a preference for the named bonds and for low ends. The screened hybrid HSE06 then relaxed that route's ends and band again. The values in the double range-separated hybrid HISS are single points on HSE06's structures. A charge's periodic images are removed by this study's own solution of Komsa and Pasquarello's model for layered dielectrics. A band edge is the bulk's in the same functional, lined up by the potential in its layer. Every functional's start, top and end were solved with a search for lower electronic states. This is one step at one site of one model, and another mechanism can be lower. The energies have no vibrations, tunnelling or temperature.", "known_errors": "Against 10 measured activation energies of H₂'s reaction with dangling bonds and of the H's loss, with zero-point terms, HSE06 was 0.35 eV off on average (16% of their size). That missed our marks, but beat predicting no change between like cases. The others' mean misses were: HISS 0.36 eV (17%), r²SCAN 0.39 eV (18%). At the Si and Ge of a channel, its barriers counted from H₂ in the gas were on average 0.33 eV too low (21%), and its energies to free an H atom 0.48 eV too high (18%). Some of the measured barriers count from H₂ dissolved in the oxide, which could move that first error by 0.1 eV (6%) either way. Those are all in Si, SiGe, SiC or SiO₂, and no other material's, passivant's or step's energy was checked. This stack's HSE06 barrier for holes from GaAs into amorphous Al₂O₃, as a mean over its interfaces, is 1.01 eV (36%) over the median of 3 laboratories' measurements, which span 0.7 eV. This stack's HSE06 barrier for electrons from the valence edge of GaAs into amorphous Al₂O₃, as a mean over its interfaces, is 1.87 eV (54%) under the median of 2 laboratories' measurements. In 162 cases drawn at random, a wider search from another seed found a top over 0.1 eV lower in r²SCAN for 11, by up to 1.05 eV (65% of its barrier). In 124 cases, VASP's r²SCAN barrier on the same structures differed by 0.01 eV on average (0.9%).", "notes": ["In HSE06 and r²SCAN H243 ends on As85 alone, and not midway in a bond.", "In HSE06 and HISS the start has spin or a change of bonds elsewhere in the stack. Its energy then depends on this thin cell, so no barrier or reaction energy uses it."], "conventions": "The reaction energy is the end's less the start's. Each is this route's own local minimum, with the reactants or the products side by side, and their lowest form can lie well under it. Atoms keep their numbers in the clean stack, but for added ones and the site's own H, which follow those, and z runs across the layers. Each near atom is given in one periodic image, so a bond may cross the cell's edge. An IAO charge is an atom's charge in our DFT code's intrinsic atomic orbitals. This thin cell's gap is wider than the bulk's, so it can hold a carrier on atoms that it would leave in a thick layer.", "bonds_in_HSE06": {"broken": ["As85–Ga94", "As101–H243"], "formed": ["As85–H243"]}, "barrier_eV": {"r²SCAN": 1.48}, "reverse_barrier_eV": {"HSE06": 0.68, "HISS": 0.84, "r²SCAN": 0.62}, "reaction_energy_eV": {"r²SCAN": 0.86}, "eV over the neutral passivated site alone and a hole at the valence edge of GaAs": {"start": {"r²SCAN": 0.32}, "top": {"HSE06": 1.7, "HISS": 1.72, "r²SCAN": 1.8}, "end": {"HSE06": 1.02, "HISS": 0.88, "r²SCAN": 1.18}}, "paths": {"HSE06": {"distance_along_it_angstrom": [0.0, 0.73, 1.64, 2.4, 2.96, 3.53, 4.03], "uncorrected_energy_eV": [0.0, 0.17, 0.83, 1.53, 1.14, 0.89, 0.84], "lengths_angstrom": {"As85–Ga94": [2.5, 2.51, 2.55, 2.81, 3.15, 3.51, 3.65], "As85–H243": [3.71, 3.19, 2.56, 1.87, 1.58, 1.53, 1.52], "Ga94–H243": [3.02, 2.72, 2.19, 1.92, 2.01, 2.08, 2.13], "As101–H243": [1.53, 1.53, 1.56, 2.04, 2.62, 3.06, 3.36]}}, "r²SCAN": {"distance_along_it_angstrom": [0.0, 0.77, 1.56, 2.37, 2.86, 3.36, 3.9], "uncorrected_energy_eV": [0.0, 0.18, 0.75, 1.48, 1.18, 0.92, 0.85], "lengths_angstrom": {"As85–Ga94": [2.5, 2.51, 2.58, 2.86, 3.13, 3.44, 3.6], "As85–H243": [3.71, 3.19, 2.55, 1.86, 1.6, 1.54, 1.53], "Ga94–H243": [3.01, 2.74, 2.29, 1.92, 1.98, 2.03, 2.08], "As101–H243": [1.53, 1.53, 1.54, 2.02, 2.53, 2.96, 3.34]}}}, "hydrogen's_vibrations_in_r²SCAN": {"moving_atoms_with_all_others_held": ["H243"], "harmonic_modes_per_cm": {"start": [546, 603, 2062], "top": ["823i", 595, 880], "end": [445, 498, 2017]}, "zero_point_energy_to_add_eV": {"barrier": {"H": -0.108, "D": -0.076}, "reverse_barrier": {"H": -0.092, "D": -0.065}, "reaction_energy": {"H": -0.016, "D": -0.011}}}, "rates": {"about": "Estimates as (kT/h) exp(−barrier/kT), with any zero-point term above, and with no entropy or tunnelling. They are for atoms that already lie as at that end, so the supply of a reactant isn't in them. A barrier under 0.15 eV has none, nor has a path with no top between its ends, or an end that is held or that lies over a dip. The isotope ratio is from the harmonic partition functions of the modes above. An error of 0.1 eV is a factor of 18 at 125 °C, and of 6 at 400 °C.", "forward at 125 °C": {"log10_per_second": {"r²SCAN": -4.4}, "rate_over_that_with_D_for_every_moving_H": 2.7}, "forward at 400 °C": {"log10_per_second": {"r²SCAN": 2.9}, "rate_over_that_with_D_for_every_moving_H": 1.9}, "reverse at 125 °C": {"log10_per_second": {"HSE06": 5.5, "HISS": 3.5, "r²SCAN": 6.2}, "spread_in_decades": 2.7, "rate_over_that_with_D_for_every_moving_H": 2.5}, "reverse at 400 °C": {"log10_per_second": {"HSE06": 8.7, "HISS": 7.5, "r²SCAN": 9.2}, "spread_in_decades": 1.7, "rate_over_that_with_D_for_every_moving_H": 1.8}}, "electrons_in_HSE06": {"gap of GaAs, eV": 1.25, "start": {"iao_charges": {"H243": -0.02, "As101": -0.12, "As85": -0.08, "Ga94": 0.09}, "hirshfeld_spins": {"As104": 0.67}}, "top": {"iao_charges": {"H243": 0.07, "As101": -0.22, "As85": -0.07, "Ga94": 0.14}, "hirshfeld_spins": {"As101": 0.31, "As104": 0.25, "As85": 0.05}, "localised orbitals over the valence edge of GaAs": [{"eV": -0.23, "spin": "up", "filling": 1.0, "largest_shares": {"As101": 0.21, "As104": 0.2, "H243": 0.07, "As85": 0.05}}, {"eV": 0.6, "spin": "down", "filling": 0.0, "largest_shares": {"As101": 0.2, "As104": 0.19, "H243": 0.1, "As85": 0.05}}]}, "end": {"iao_charges": {"H243": -0.03, "As101": -0.21, "As85": 0.08, "Ga94": 0.16}, "hirshfeld_spins": {"As101": 0.45, "As104": 0.26}, "localised orbitals over the valence edge of GaAs": [{"eV": -0.3, "spin": "up", "filling": 1.0, "largest_shares": {"As101": 0.31, "As104": 0.27}}, {"eV": 0.85, "spin": "down", "filling": 0.0, "largest_shares": {"As101": 0.33, "As104": 0.2}}]}}, "ends_in_HSE06": {"start": [{"atom": "H243", "bonds_angstrom": {"As101": 1.53}}, {"atom": "As101", "bonds_angstrom": {"H243": 1.53, "Ga93": 2.465, "Ga94": 2.52}, "bond_angles_degrees": [93.0, 93.5, 103.8]}, {"atom": "As85", "bonds_angstrom": {"Ga77": 2.466, "Ga80": 2.481, "Ga95": 2.492, "Ga94": 2.504}, "bond_angles_degrees": [103.6, 108.2, 108.5, 110.5, 112.4, 113.3]}, {"atom": "Ga94", "bonds_angstrom": {"As102": 2.427, "As86": 2.485, "As85": 2.504, "As101": 2.52}, "bond_angles_degrees": [104.5, 107.6, 108.0, 108.3, 110.7, 117.6]}], "end": [{"atom": "H243", "bonds_angstrom": {"As85": 1.52}}, {"atom": "As101", "bonds_angstrom": {"Ga94": 2.416, "Ga93": 2.451, "Al144": 2.783}, "bond_angles_degrees": [108.0, 123.3, 126.1]}, {"atom": "As85", "bonds_angstrom": {"H243": 1.52, "Ga77": 2.475, "Ga80": 2.488, "Ga95": 2.491}, "bond_angles_degrees": [104.0, 104.4, 104.5, 110.3, 115.5, 116.5]}, {"atom": "Ga94", "bonds_angstrom": {"As102": 2.387, "As101": 2.416, "As86": 2.437}, "bond_angles_degrees": [113.3, 121.7, 122.3]}]}, "near_atoms_in_HSE06_angstrom": {"start": {"H243": [-0.91, -0.47, 1.7], "As85": [0.06, 1.31, -1.4], "Ga94": [1.56, -0.12, 0.01], "As101": [0.11, -1.59, 1.46], "Ga93": [-1.34, -2.76, -0.16], "Ga95": [-1.5, 2.72, -0.06], "Ga77": [-1.28, -0.02, -2.99], "As82": [-2.72, -1.38, -1.6], "As102": [3.17, 1.01, 1.44], "As86": [2.95, -1.49, -1.52], "As98": [-3.29, 1.79, 1.36], "Al213": [1.74, 2.62, 2.54], "Ga90": [-4.17, -0.06, -0.1], "Ga80": [1.47, 2.72, -2.86], "O126": [1.23, 1.75, 4.1], "As104": [3.0, -4.19, 1.02], "O112": [-1.49, 0.66, 4.37], "Al234": [0.28, 0.49, 4.77], "O237": [1.29, -0.98, 4.51], "O188": [-1.64, -2.29, 4.03], "Ga91": [4.25, 2.46, -0.16], "Al144": [0.31, -2.46, 4.25], "Al134": [-2.52, -0.79, 4.53], "As84": [-2.67, 4.23, -1.58], "Ga89": [4.57, -2.85, -0.26], "As66": [-2.74, 1.36, -4.38], "O186": [1.45, -3.75, 3.98], "As71": [0.12, 4.15, -4.36]}, "top, those over 0.1 Å from the start": {"H243": [0.0, 0.0, 0.0], "Ga94": [1.9, -0.24, 0.02], "As101": [0.24, -1.54, 1.31], "As102": [3.26, 1.08, 1.46], "As86": [3.07, -1.53, -1.66], "As104": [2.56, -3.71, 1.1], "Al144": [0.28, -2.48, 4.41], "Ga89": [4.49, -2.91, -0.16], "O186": [1.39, -3.79, 4.08]}, "end, those over 0.1 Å from the start": {"H243": [0.71, 0.65, -0.7], "As85": [-0.14, 1.55, -1.59], "Ga94": [1.99, -0.63, 0.43], "As101": [0.2, -1.78, 1.57], "Ga95": [-1.55, 2.84, 0.0], "Ga77": [-1.35, -0.03, -3.05], "As102": [3.29, 1.05, 1.52], "As86": [3.04, -1.52, -1.58], "Ga80": [1.52, 2.85, -2.91], "As104": [2.67, -3.78, 1.1], "Ga89": [4.55, -2.93, -0.2], "O186": [1.44, -3.82, 4.08]}}, "other_routes_in_r²SCAN": ["Its top lies 0.30 eV under the given one's, and in it As101–As104 also forms."], "run_times": ["r²SCAN relaxation in our DFT code (242 atoms): 146 s on 16 vCPUs (AMD EPYC).", "r²SCAN single point with a search for lower states in our DFT code, 4 runs (242 atoms): 100 to 293 s each on 32 vCPUs (AMD EPYC, Intel Xeon).", "sketches of the reaction's routes from a model of springs: 5 s on 2 vCPUs (AMD EPYC).", "searches for saddles and their ends with a learned potential, and not DFT (242 atoms): 32 s on one shared H100.", "r²SCAN single point in our DFT code, 4 runs (242 atoms): 126 to 255 s each on 16 vCPUs (Intel Xeon, Intel Xeon 6975P-C).", "r²SCAN relaxation of a reaction's end in our DFT code, 6 runs (242 atoms): 205 to 849 s each on 16 vCPUs (AMD EPYC, Intel Xeon).", "r²SCAN elastic band in our DFT code, 2 runs (242 atoms): 2,708 to 3,067 s each on 32 vCPUs (AMD EPYC, AMD EPYC 9755).", "HSE06 relaxation in our DFT code (242 atoms): 32 s on one H200.", "HSE06 single point with a search for lower states in our DFT code (242 atoms): 48 s on one H200.", "HSE06 relaxation of a reaction's end in our DFT code, 2 runs (242 atoms): 27 to 33 s each on one H100.", "HSE06 elastic band in our DFT code (242 atoms): 275 s on one H100.", "HSE06 single point with a search for lower states in our DFT code, 3 runs (242 atoms): 51 to 52 s each on one H100.", "HISS single point with a search for lower states in our DFT code, 3 runs (242 atoms): 62 to 63 s each on one H100.", "HISS single point with a search for lower states in our DFT code (242 atoms): 74 s on one H200.", "r²SCAN displacements of hydrogen in our DFT code, 3 runs (242 atoms): 484 to 859 s each on 16 vCPUs (AMD EPYC, Intel Xeon)."]}